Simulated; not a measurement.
{"formula": "KUO3", "space_group": "Pm-3m", "property": "Bader charges", "method": {"name": "r²SCAN+U (U = 1 eV on uranium), with Bader's analysis of the density", "program": "our DFT code", "known_error": "In our tests on over 100 crystals, our DFT code's and VASP's mean charges of an element differed by 0.01 e in the median, and by about 0.3 e at most, in perchlorates, where our DFT code's match a calculation with all the electrons."}, "notes": ["A Bader charge is not an oxidation state: in a salt it's usually smaller, and in an alloy it also counts how the atoms share the space.", "Our own script averages the atoms' charges, and gives any maximum of the density on a bond between two like atoms of a non-metal or metalloid to those atoms.", "The values leave out spin–orbit coupling.", "The remaining notes are on the crystal's structure and ground state.", "The ground state's moments on uranium are the spins alone, without the orbital moments that spin–orbit coupling brings. The real moments on uranium, and their order, may be quite different, or they may vanish.", "In our tests on UO₂, CeO₂ and CeF₃, the gap in r²SCAN+U was about 1 to 3 eV too narrow (against the measured gaps in Chen and Kaltsoyannis, J. Phys. Chem. C 126, 11426, 2022; Lukens et al., Chemical Science, 2023; and Itoh et al., Journal of Luminescence, 2009).", "With spin–orbit coupling a gap in r²SCAN+U is usually too narrow, so it needn't be nearer the real one than the gap without.", "r²SCAN+U can choose the wrong magnetic order, or give one to a crystal that really has none."], "structure": {"cell": {"a": 4.308}, "sites": [["K", "1a", 0, 0, 0], ["U", "1b", 0.5, 0.5, 0.5], ["O", "3c", 0, 0.5, 0.5]], "relaxed_in": "r²SCAN+U (U = 1 eV on uranium)", "starting_structure": "a calculated one from the Materials Project"}, "values": {"mean_charges_e": {"K": 0.85, "U": 2.84, "O": -1.23}, "mean_basin_volumes_Å3": {"K": 18.4, "U": 15.3, "O": 15.4}}, "ground_state": {"method": "r²SCAN+U", "program": "our DFT code", "energy_above_hull_meV_per_atom": 0, "magnetic_order": "antiferromagnetic"}, "run_times": {"this_property": ["Our DFT code, r²SCAN+U single point with Bader charges (10 atoms, 6×6×6 k-mesh, spin-polarised): 19 s on 4 vCPUs (AMD EPYC)."]}}